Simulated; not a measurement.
{"formula": "Sc5Mg4Zn", "space_group": "P4/mmm", "property": "electric field gradients and quadrupole couplings", "method": {"name": "r²SCAN", "program": "dft", "known_error": "In our tests on 74 crystals, none a known magnet or with a U, 83 quadrupole couplings lay typically 10% from the measured ones, but small ones can be far off, and in four salts with nearly degenerate d orbitals Fe's Mössbauer splittings were mostly 1.6 to 3 times too large."}, "notes": ["The gradients are for atoms at rest. Vzz is the tensor's principal value of largest size. A coupling is the size of eQVzz/h, for the isotope's tabulated quadrupole moment Q (Stone, IAEA, INDC(NDS)-0833, 2021). A site's number counts its element's sites in the structure's order."], "caution": "Some of these results are doubtful; see the notes after them.", "values": {"sites": {"Sc1": {"Vzz_1e21_V_per_m2": 0.57, "asymmetry": 0.0, "Vzz_axis": "along c", "isotope": "45Sc", "quadrupole_coupling_size_MHz": 3.02, "highest_NQR_line_MHz": 0.647}, "Sc2": {"Vzz_1e21_V_per_m2": 0.6, "asymmetry": 0.0, "Vzz_axis": "along c", "isotope": "45Sc", "quadrupole_coupling_size_MHz": 3.19, "highest_NQR_line_MHz": 0.685}, "Sc3": {"Vzz_1e21_V_per_m2": 0.33, "asymmetry": 0.0, "Vzz_axis": "along c (towards a neighbouring Sc)", "isotope": "45Sc", "quadrupole_coupling_size_MHz": 1.78, "highest_NQR_line_MHz": 0.382}, "Mg1": {"Vzz_1e21_V_per_m2": 0.06, "asymmetry": 0.0, "isotope": "25Mg", "quadrupole_coupling_size_MHz": 0.273, "highest_NQR_line_MHz": 0.082}, "Mg2": {"Vzz_1e21_V_per_m2": 0.1, "asymmetry": 0.0, "isotope": "25Mg", "quadrupole_coupling_size_MHz": 0.48, "highest_NQR_line_MHz": 0.144}, "Zn": {"Vzz_1e21_V_per_m2": -0.78, "asymmetry": 0.0, "isotope": "67Zn", "quadrupole_coupling_size_MHz": 2.3, "highest_NQR_line_MHz": 0.689}}}, "structure": {"cell": {"a": 3.491, "c": 18.281}, "sites": [["Sc", "1a", 0, 0, 0], ["Sc", "2g", 0, 0, 0.2061], ["Sc", "2g", 0, 0, 0.4141], ["Mg", "2h", 0.5, 0.5, 0.1031], ["Mg", "2h", 0.5, 0.5, 0.3085], ["Zn", "1d", 0.5, 0.5, 0.5]], "relaxed_in": "r²SCAN", "starting_structure": "a calculated one from the Alexandria database"}, "ground_state": {"method": "r²SCAN", "program": "dft", "energy_above_hull_meV_per_atom": 9, "magnetic_order": "ferrimagnetic", "kind_of_order_is_decided_in_this_method": false}, "notes_on_the_results": {"notes": ["At Sc2, a coarser mesh of k-points changes the gradient by 6%.", "At Sc3, a coarser mesh of k-points changes the gradient by 11%.", "At Mg1, Mg2 and Zn, a coarser mesh of k-points may change the gradient by up to a quarter, or by 0.04 × 10²¹ V/m² where it is small.", "The gradients are those of the magnetic state, whose order, uneven filling of the orbitals or slight distortion can give a site a gradient or an asymmetry that the structure's symmetry forbids. Where it makes a site's atoms differ, the largest is given. Vzz runs from +0.32 to +0.33 at Sc3. An NQR line leaves out the hyperfine field of that order, which would split it.", "The remaining notes are on the crystal's structure and ground state.", "The magnetic order is undecided, since the lowest states are too close to rank with confidence. DFT often gives a metal weak moments that the real one lacks, so this one's may not be real."]}, "run_times": {"this_property": ["r²SCAN single point with electric field gradients, 2 runs (20 atoms, spin-polarised): 60 s (196 k-points) and 2.1 min (450 k-points) on 16 vCPUs (AMD EPYC)."]}}